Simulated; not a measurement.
{"formula": "Mg(NH3)2Cl2", "space_group": "C2/m", "property": "point defect", "of": {"defect": "H vacancy", "site": ["H", "8j", 0.1851, 0.3989, 0.8645]}, "method": {"name": "HSE06 supercell at one k-point, with the atoms held where r²SCAN+rVV10 left them after a search in PBEsol, and corrected for its size", "program": "VASP 6.6.1, with our DFT code for the band gap and the permittivities, and pydefect 0.10.1 for the correction"}, "notes": ["Only the nearest neighbours are listed, so longer bonds may be left out.", "The remaining notes are on the crystal's structure and ground state.", "The gap in r²SCAN+rVV10 is typically 20 to 30% too narrow, by our tests."], "caution": "Some of these results are doubtful; see the notes after them.", "structure": {"cell": {"a": 8.066, "b": 8.049, "c": 3.724, "beta": 90.97}, "sites": [["Mg", "2a", 0, 0, 0], ["N", "4i", 0.2654, 0, 0.0079], ["H", "4i", 0.316, 0, 0.7599], ["H", "8j", 0.1851, 0.3989, 0.8645], ["Cl", "4h", 0, 0.2162, 0.5]], "relaxed_in": "r²SCAN+rVV10", "starting_structure": "a calculated one from the Materials Project"}, "values": {"host_band_gap_eV": 6.37, "stable_charges": [1, 0, -1], "transition_levels": [{"charges": "+1/0", "above_valence_band_eV": 1.39, "below_conduction_band_eV": 4.99}, {"charges": "0/-1", "above_valence_band_eV": 3.23, "below_conduction_band_eV": 3.14}]}, "ground_state": {"method": "r²SCAN+rVV10", "program": "our DFT code", "energy_above_hull_meV_per_atom": 0, "magnetic_order": "none"}, "notes_on_the_results": {"notes": ["The perfect crystal gains by a distortion that a defect or a carrier set off in another calculation, so it is probably unstable at 0 K, and these numbers are for the undistorted form.", "Charges from +1 to −1 were calculated, in a supercell of 88 atoms whose images lie 10.9 Å apart. There, at one mean-value k-point, away from Γ, VASP relaxed six defect structures with PBEsol, and then, with r²SCAN+rVV10, the best at each charge that the defect held. A relaxation stops, often at its first step in the second functional, once it is predicted to gain under 4 meV more in the first or 8 meV in the second, and that gain is counted. One that runs out of steps may have up to 50 meV left. The size correction (after Kumagai and Oba) uses a static permittivity of 4.0 to 5.5 by axis. Of two sites it is on the one that is lowest at a charge of −1, by 0.00 eV in PBEsol. Its other charges were started only there, and on another site its levels may differ.", "VASP then ran HSE06 on three of the defect's structures and on the perfect cell, with the atoms held. Those are the states that were stable in r²SCAN or might become so, and the hybrid hasn't tested any other charge. The valence-band top is the perfect cell's highest level, moved by r²SCAN's step from its k-point to the true top, and the gap of 6.4 eV is HSE06's by our DFT code.", "As the Fermi level rises through the gap, the defect's charge goes from +1 to 0, then −1. (+1/0) lies 1.39 eV above the valence-band top and 4.99 eV below the conduction-band bottom. (0/−1) lies 3.23 eV above the valence-band top and 3.14 eV below the conduction-band bottom.", "Counting from the valence-band top, the study from r²SCAN+rVV10's energies, in the same gap, has (+1/0) at 1.11 eV; (0/−1) at 3.26 eV.", "At a charge of −1, one H atom nearby moves 1.2 Å, to lie between two empty sites, and then has 1 N at 1.02 Å, while 3 other H atoms move 0.6 to 0.7 Å towards the site. At a charge of 0, with one unpaired electron and 90% of the atoms' spin on one N, its nearest N (at first 1.02 Å away) moves about 0.1 Å outwards. At a charge of +1, one N atom nearby moves 1.1 Å away from the site, and then has 2 H at 1.03 Å.", "HSE06 often makes so wide a gap too narrow, by a few tenths of an eV or, in the widest, by over 2 eV, so levels may lie further from one edge or both than is given, and one just inside the true gap may be missed.", "The remaining notes are on the crystal's structure and ground state.", "The crystal's relaxation began in space group C2 with 11 atoms in the primitive cell, and ended within 0.03 Å of the higher symmetry of space group C2/m."], "on_the_method": {"known_error": "This sort of defect wasn't checked systematically, but donors' levels deeper than 0.1 eV were 0.3 eV from measured ones on average, and anion vacancies' 0.5 eV."}}, "run_times": {"this_property": ["Our DFT code, r²SCAN single point, 2 runs (11 atoms): 6 s (72 k-points) and 12 s (320 k-points) on 4 vCPUs (Intel Xeon).", "Our DFT code, r²SCAN single point with band energies, 3 runs (11 atoms): from 7 s (72 k-points, bands at 5 k-points) to 11 s (72 k-points, bands at 151 k-points) on 4 vCPUs (Intel Xeon), summing to 27 s.", "Our DFT code, HSE06 single point (11 atoms, 54 k-points): 15 s on 16 vCPUs (Intel Xeon).", "Our DFT code, r²SCAN DFPT Γ-point phonons, permittivity and Born charges with their ground state (11 atoms, 72 k-points, further k-points of its own for the field's response): 19 s on 16 vCPUs (Intel Xeon).", "pydefect, finite-size charge corrections, 7 runs: 1 to 4 s each on 4 vCPUs, summing to 17 s.", "Its runs, timed or not, include those on the perfect crystal, and the semilocal search for the defect's structures."]}}